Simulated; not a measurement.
{"step": "Rh(C2H4)2(Cp)* → Rh(cyclo[CCHCHCHCH])(C2H4)2* + H*", "covered_by": "H*, 20 in the cell, or 11.2 a nm²", "abbreviations": {"Cp": "cyclopentadienyl, C5H5"}, "face": "Rh(211)", "about": "Part of a network of reactions for the thermal atomic layer deposition of Rh on itself. The slab was cut from the crystal at rev-vdW-DF2's lattice (a = 3.811 Å), and is 8.4 Å thick, with its lowest 50% of atoms held. It has (111) terraces three atoms wide, between (100) steps. In rev-vdW-DF2's tests of this slab with Cl, CO and an adatom, a finer k-mesh than the energies' moved an energy of adsorption by up to 0.02 eV (1.3%), a wider cell (where the site was the same) by 0.006 eV (0.4%), and more held layers by 0.03 eV (1.7%), where the percentages are of those energies' mean size. The clean slab has no moment in rev-vdW-DF2, but r²SCAN+rVV10 has a magnetic state that is 2 meV an atom lower, which isn't used.", "method": "Plane-wave PAW DFT in our DFT code. rev-vdW-DF2 made the structures and vibrations, from starts that learned potentials proposed, and r²SCAN+rVV10, optB88-vdW and RPBE are single points on those structures. optB88-vdW is close kin to rev-vdW-DF2, so their agreement shows little. RPBE has no dispersion, so it binds large fragments too weakly, to the slab and to each other. A star marks what is adsorbed. Energies are electronic, with no zero-point energy unless they say so. PET-MAD ran with D3 dispersion. The slab is Rh120, with its lowest 60 atoms held, in a cell of 1.78 nm² by 25 Å, with a dipole correction. Its k-mesh is 2×2 shifted for structures and 2×2 shifted for energies, which are extrapolated from a Gaussian smearing of 0.2 eV. Each energy had a search for lower electronic states. rev-vdW-DF2's also tested for a magnet, and the other methods have spin only where it found one. In a bond or a structure the slab's atoms are marked (s) and the layer's (l), and z is from the slab's highest atom under the layer alone. Atoms count as bonded within 1.22 times the sum of their covalent radii plus 0.1 Å, and hollows of different stacking aren't told apart. Wavenumbers are with the slab held still, so by the reduced mass the stretch of a bond to one of its atoms is too low, by up to about half where that atom is much the lighter. The layer is held still too, so the stretch of a heavy atom's bond to one of its light atoms can be several times too low. The layer's copies are spectators, and whatever the equation names is added to them. Every structure has that same count, which stay whole on the slab but are arranged anew, and its energy is taken against the layer alone, as its own search arranged it, which needn't be the lowest way. What is added can squeeze the spectators into the rest of a small cell, which can cost more than on a wide face at this coverage. Only a metal atom that is added, bare or in a complex, may bond to spectators, and not if one of its ligands is their like. Any other bond to one counts as another species, and so as another step. Whether such a layer would form, or last at a process's temperature, isn't tested here. Each reactant and product is at its lowest found, in a cell of its own with the whole layer. But Rh(C2H4)2(Cp)* was sought by landing the free molecule, so a lower form may lie behind a barrier. A path may pass through such a form, and the values still count from the given one.", "the_layer_alone_in_rev-vdW-DF2": {"copies_by_their_bonds": {"H to 2 Rh": 10, "H to 3 Rh": 10}}, "search": "The learned potential PET-MAD began 18 scans and 40 guesses with the bonds half made, tried tops in 80 further arrangements of the spectators, and refined the lowest. DFT tried 3 of its lowest paths, and a lower one may exist. Moves between sites, of the spectators too, are taken to be faster than the step.", "known_errors": ["Against 15 barriers of small molecules on Ru, Rh, Ir and NiAl, derived from measurements (three are those of functionals that match molecular beams, one of them RPBE), the mean absolute error was 0.41 eV (46% of the mean size) in rev-vdW-DF2, 0.50 (55%) in r²SCAN+rVV10, 0.35 (39%) in optB88-vdW and 0.16 (18%) in RPBE. On average rev-vdW-DF2 put the 7 from the gas 0.56 eV (77%) too low, the 5 splittings on the surface 0.29 eV (31%) too low and the 3 recombinations 0.28 eV (22%) too high. In rev-vdW-DF2, 29 differences between them of over 0.2 eV (0.87 on average) were 58% off, and 86% had the right sign. So rev-vdW-DF2 missed our pass mark (0.2 eV and 25%, with differences under 50% off and 85% right in sign). RPBE met it. Trends between faces are barely tested. No measured case had a halogen, a precursor or a large ligand, or was on Mo or a silicide.", "In all 26 whole reactions that were checked against tabulated enthalpies (of metal halides, carbonyls and RuO₄), all four methods put the way from the gaseous precursor to the film too far uphill, by a mean 1.6 to 1.9 eV a molecule (47% to 57% of the mean size). Their spread doesn't show this error, and how it's shared among the steps is unknown.", "That check is of clean faces. Among spectators only two values were checked, water's binding among O on Ru and CO's barrier to burning among O on Rh (with 0.44 of a layer, against the measured 0.5), and the mean absolute error was 0.18 eV (20% of the mean size) in rev-vdW-DF2, 0.33 (37%) in r²SCAN+rVV10, 0.18 (21%) in optB88-vdW and 0.27 (30%) in RPBE. These are too few for a pass.", "A lower arrangement may exist. A fragment that is no step's reactant has seldom had such a start.", "Of 161 random states and tops on covered faces, a search twice as long from another seed found one lower by over 0.1 eV for 29 (18%), by 1.12 eV at most, and only a higher one for 25. It found one for 1 of the 2 that had none.", "In 14 random cases with no spin in the narrower cells, VASP's r²SCAN+rVV10 gave the saddles' heights over their two ends within 0.008 eV of this program's on average (1.0% of their mean size), and 0.04 eV at worst."], "outcome": "The top is a saddle that was converged on DFT's forces, with a negative curvature along its mode. DFT relaxations from its two sides gave the structures before and after it. Those could stop at 0.05 eV/Å, so either may be a shelf and no true minimum.", "top_above_the_reactants_eV": {"covered": {"rev-vdW-DF2": 0.7, "r²SCAN+rVV10": 0.71, "optB88-vdW": 0.75, "RPBE": 0.85, "range": "0.15 eV, 20% of their mean size (0.05 eV without RPBE)"}}, "top_above_the_free_molecule_eV": {"covered": {"rev-vdW-DF2": -1.56, "r²SCAN+rVV10": -2.19, "optB88-vdW": -1.29, "RPBE": 1.58, "range": "3.77 eV, 228% of their mean size (0.90 eV without RPBE)", "signs": "differ, but only by RPBE's"}}, "entrance": "PET-MAD pressed the molecule through the layer onto the slab and lifted it off in several ways, and DFT relaxed only the highest point of the lowest one or two, with the height of its centre held and springs that keep its bonds from stretching far, which can raise it. A point whose layer then moved by over 0.8 Å is passed over, so the easiest way in may be lower. It lay 3.5 Å from the slab, and at -0.44 eV against the free molecule in rev-vdW-DF2. So no clear barrier over the gas was seen, but the potential may hide one further in.", "rates": {"about": "By transition-state theory, at kT/h over the highest in free energy of the top and the two sides, with no tunnelling, diffusion or count of equivalent paths. Where two fragments meet, a constant is per site, and is to be multiplied by both coverages. The adsorbate's atoms vibrate harmonically on a rigid slab, with imaginary modes and those under 50 cm⁻¹ raised to that, which understates the entropy of what is loosely bound. They leave out the layer's own vibrations and the entropy of its arrangements. The products apart have no energy here, so no rise to them is counted.", "°C": [200, 300, 400], "forward": {"rev-vdW-DF2_zero_point_change_to_the_top_eV": -0.14, "rev-vdW-DF2_prefactor_over_the_top_at_300_°C_per_s": "3.1e+12", "log10_rate_constant_per_s": {"rev-vdW-DF2": [6.4, 7.5, 8.3], "r²SCAN+rVV10": [6.3, 7.5, 8.3], "optB88-vdW": [5.9, 7.1, 8.0], "RPBE": [4.8, 6.2, 7.2], "range": [1.6, 1.3, 1.1], "range_without_RPBE": [0.5, 0.4, 0.3]}}, "from_the_gas": {"about": "Of an ideal gas that is trapped at every collision, and then either leaves or takes this step, on 15 sites a nm². It assumes a free way to where the path begins, which may be a ready hole in the layer, so the real chance may be orders of magnitude lower.", "collisions_per_site_and_s_at_10_Pa": [5400.0, 4900.0, 4500.0], "log10_chance_per_collision_if_the_way_in_is_free": {"rev-vdW-DF2": [0.0, 0.0, 0.0], "r²SCAN+rVV10": [0.0, 0.0, 0.0], "optB88-vdW": [0.0, 0.0, 0.0], "RPBE": [-21.4, -18.7, -16.8], "range": [21.4, 18.7, 16.8], "range_without_RPBE": [0.0, 0.0, 0.0]}}}, "in_rev-vdW-DF2": {"apart": {"Rh(C2H4)2(Cp)*": "Rh to 5 Rh; C to 1 Rh (×6)", "H*": "H to 2 Rh"}, "along_the_path": {"before": {"eV_against_the_top_on_the_structures_mesh": -0.47, "parting_C20–H21_Å": 1.11, "bonded": "Rh to 5 Rh; C to 1 Rh (×4); C to 2 Rh"}, "top": {"eV_against_the_top_on_the_structures_mesh": 0.0, "parting_C20–H21_Å": 1.64, "bonded": "Rh to 5 Rh; C to 1 Rh (×4); C to 2 Rh; H to 1 Rh"}, "after": {"eV_against_the_top_on_the_structures_mesh": -0.44, "parting_C20–H21_Å": 2.89, "bonded": "Rh to 5 Rh; C to 1 Rh (×4); C to 2 Rh; H to 3 Rh"}}, "at_the_top": {"bonds_to_the_slab_Å": {"Rh1–Rh(s)": [2.59, 2.65, 2.8, 2.81, 2.94], "C8–Rh(s)": [2.13], "C16–Rh(s)": [2.21], "C18–Rh(s)": [2.12], "C20–Rh(s)": [2.06, 2.2], "H21–Rh(s)": [1.61], "C22–Rh(s)": [2.11]}, "own_bonds_Å": {"Rh1–C2": 2.22, "Rh1–C5": 2.24, "C2–C5": 1.39, "Rh1–C11": 2.19, "C8–C11": 1.46, "Rh1–C14": 2.25, "C14–C16": 1.5, "C16–C18": 1.45, "C18–C20": 1.48, "C14–C22": 1.5, "C20–C22": 1.48}, "bader_charge_e": -0.17, "bader_charges_e": {"Rh1": 0.29, "C2": -0.09, "C5": -0.09, "C8": -0.08, "C11": -0.1, "C14": -0.07, "C16": -0.1, "C18": -0.1, "C20": -0.18, "C22": -0.09}, "work_function_eV": {"the_layer_alone": 5.7, "with_it": 4.76}, "wavenumbers_cm-1": "737i 70 105 119 139 151 164 185 191 204 224 237 250 295 298 355 367 376 398 448 484 534 581 612 633 721 725 745 759 777 786 837 888 891 910 924 940 951 972 981 986 1031 1038 1076 1097 1175 1179 1183 1208 1232 1255 1292 1390 1399 1427 1491 1899 2908 2953 2960 2963 2981 2983 3013 3018 3055 3064 3097 3115", "to_the_nearest_spectators_Å": ["C8–H(l) 2.46", "C8–H(l) 2.55", "H3–H(l) 2.59"], "structure_Å": "Rh1 0.00 0.00 0.98; C2 1.22 -1.44 2.16; H3 1.91 -1.94 1.47; H4 0.54 -2.11 2.70; C5 1.50 -0.17 2.64; H6 1.05 0.18 3.57; H7 2.41 0.36 2.33; C8 -2.04 -1.82 2.24; H9 -3.12 -1.94 2.37; H10 -1.49 -2.62 2.74; C11 -1.53 -0.46 2.47; H12 -0.95 -0.32 3.39; H13 -2.32 0.30 2.41; C14 -0.27 2.08 1.79; H15 0.01 1.79 2.81; C16 -1.58 2.81 1.81; H17 -2.29 2.61 2.62; C18 -1.39 4.15 1.28; H19 -1.82 5.07 1.71; C20 -0.06 4.17 0.61; H21 0.67 5.59 0.97; C22 0.69 3.02 1.15; H23 1.58 3.24 1.75; Rh(s) -0.19 0.98 -1.48; Rh(s) 0.36 -1.64 -1.43; Rh(s) 2.20 0.08 -0.75; Rh(s) -2.31 0.58 -0.03; Rh(s) -1.72 -2.05 0.15; Rh(s) -2.82 3.21 0.04; Rh(s) -0.72 3.63 -1.42; Rh(s) 1.08 5.40 -0.57; Rh(s) 1.66 2.72 -0.70; H(l) -3.54 -2.47 0.40; H(l) -0.63 -3.28 0.71; H(l) 3.43 -3.77 0.47"}}, "notes": ["The clean face's top is no saddle.", "In RPBE the reactant lies above the free molecule at this structure, so barriers and rates from that state mean little there."], "doubts": ["Some of these results are doubtful; see the notes after them."], "notes_on_the_results": {"doubts": ["Rh(C2H4)2(Cp)* has a ring that lies on the surface, and holds its Rh by only one carbon, so it's well on the way to splitting.", "In rev-vdW-DF2 2 of 7 starts of Rh(C2H4)2(Cp)* didn't stay as they were. The lowest of those became Rh(C2H4)2* + (Cp)*, 0.72 eV below the given state, which may be short-lived.", "Rh(C2H4)2(Cp)* on the clean face has a ring that lies on the slab, and holds its Rh by only one carbon, so it's well on the way to splitting.", "In rev-vdW-DF2 3 of 4 starts of Rh(C2H4)2(Cp)* on the clean face didn't stay as they were. The lowest of those became Rh(C2H4)* + (Cp)* + C2H4*, 1.59 eV below the given state, which may be short-lived."]}, "run_times": ["a search for a fragment's layers with the learned potential PET-MAD (162 atoms): 3,652 s on 16 vCPUs (AMD EPYC).", "anneals by molecular dynamics, and relaxations with a learned potential, and not DFT (140 atoms): 106 s on one shared H100.", "relaxations with a learned potential, and not DFT (140 atoms): 1 s on one shared H100.", "rev-vdW-DF2 relaxation of a slab in our DFT code, 4 runs (140 atoms): 114 to 231 s each on 16 vCPUs (AMD EPYC).", "rev-vdW-DF2 single point on a slab in our DFT code, with a search for lower electronic states, 4 runs (140 to 163 atoms): 67 to 1,032 s each on 16 vCPUs (AMD EPYC, Intel Xeon).", "a search for a fragment's poses with the learned potential PET-MAD (143 atoms): 2,230 s on 16 vCPUs (AMD EPYC).", "a search for a step's saddles with the learned potential PET-MAD, 2 runs (143 to 163 atoms): 2,086 to 6,733 s each on 16 vCPUs (AMD EPYC, Intel Xeon).", "a search for a fragment's poses among spectators with the learned potential PET-MAD (163 atoms): 2,086 s on 16 vCPUs (Intel Xeon).", "rev-vdW-DF2 search for a saddle and its ends in our DFT code, with the learned potential PET-MAD choosing the steps (163 atoms): 3,684 s on 16 vCPUs (Intel Xeon).", "r²SCAN+rVV10 single point on a slab in our DFT code, with a search for lower electronic states, 2 runs (140 to 163 atoms): 243 to 264 s each on 16 vCPUs (AMD EPYC).", "optB88-vdW single point on a slab in our DFT code, with a search for lower electronic states, 2 runs (140 to 163 atoms): 122 to 155 s each on 16 vCPUs (Intel Xeon).", "RPBE single point on a slab in our DFT code, with a search for lower electronic states, 2 runs (140 to 163 atoms): 84 to 112 s each on 16 vCPUs (AMD EPYC).", "rev-vdW-DF2 force constants of an adsorbate by finite differences in our DFT code, 4 runs (163 atoms): 4,097 to 5,233 s each on 16 vCPUs (Intel Xeon)."]}